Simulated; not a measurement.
{"formula": "Ca3Zn2In2", "space_group": "Cmmm", "property": "optical response and colour of a metal", "method": {"name": "r²SCAN", "program": "dft", "known_error": "In our tests on 21 metals, its reflectance near 633 nm missed the measured one by 4 percentage points in the median, but by 19 to 28 in copper, TiN and AuAl₂, and in an earlier test by 38 in VN."}, "notes": ["The spectrum is that of independent particles, without local fields or spin–orbit coupling. The free electrons' damping isn't calculated, but taken as 0.1 eV. The transitions between bands are smeared by 0.1 eV, and their lifetimes, which would smooth peaks and dips, are left out.", "A reflectance is a flat surface's at normal incidence, and the colour is that of its mirror reflection in daylight. They and ε are means over polarisations. The film is free-standing and has that mean ε, and the sunlight is AM1.5G. The sphere is far smaller than the wavelength, and a value for a range is a mean over photon energy.", "The lowest plasmon is taken as the first energy at which ε₁ rises through zero with an ε₂ under 2, or under 5 if that zero is sharp. The strongest peak of energy loss can lie far higher. Over 8 eV ε₁ often grazes zero, so the plasmon can be many eV wide, and another zero could have counted. Its energy hasn't been tested against measurement."], "structure": {"cell": {"a": 4.248, "b": 22.45, "c": 3.735}, "sites": [["Ca", "2a", 0, 0, 0], ["Ca", "4i", 0, 0.1643, 0], ["Zn", "4j", 0, 0.2794, 0.5], ["In", "4j", 0, 0.4141, 0.5]], "relaxed_in": "r²SCAN", "starting_structure": "a calculated one from the Alexandria database"}, "values": {"unscreened_plasma_energy_of_free_electrons_eV": 5.52, "least_unscreened_plasma_energy_over_polarisations_eV": 4.08, "polarisation_of_plasmon_and_onset": "along a", "lowest_plasmon_eV": 11.42, "interband_onset_eV": null, "reflectance_percent": {"450 nm": 57, "550 nm": 59, "633 nm": 69, "650 nm": 70}, "permittivity_at_633_nm": {"ε1": -12, "ε2": 10}, "interband_ε2": {"0.5 eV": 58, "0.75 eV": 29, "1 eV": 22, "1.25 eV": 20, "1.5 eV": 17, "2 eV": 9.0, "3 eV": 7.5, "5 eV": 3.9}, "plasmonic_quality_−ε1/ε2_at_633_nm": 1.1, "colour_CIELAB": {"L*": 82, "a*": 4, "b*": 5, "C*": 6}, "sunlight_absorbed_by_an_opaque_piece_percent": 30, "daylight_through_a_10_nm_film_percent": 40, "width_of_hyperbolic_range_eV": 0.0, "absorption_of_a_small_sphere_in_water_um2_per_um3": {"400 to 700 nm": 28, "700 to 1350 nm": 4.6}, "mean_interband_ε2_from_800_to_2500_nm": 26}, "ground_state": {"method": "r²SCAN", "program": "dft", "energy_above_hull_meV_per_atom": 37, "magnetic_order": "none"}, "notes_on_the_results": {"notes": ["The free electrons' plasma energy is 5.52 eV (6.2 along a, 4.1 along b and 6.0 along c). The plasmon is given for light polarised along a, where the crystal conducts best. With the transitions between bands, the lowest plasmon lies at 11.42 eV, where that polarisation's ε₁ rises through zero and ε₂, with the free electrons' part, is 0.31.", "For light polarised along a, the ε₂ of the transitions between bands is already over 1 at 0.3 eV, the lowest energy that is looked at, so no onset is given. A clear window, in which it stays under 1 just above the plasmon, is looked for only where the plasmon lies under 5 eV.", "At 633 nm, by axis, ε is −10 + 8.2i along a, −19 + 15i along b and −5.7 + 7.5i along c. Depending on the polarisation, it reflects 71% along a, 77% along b and 58% along c, a contrast of 19 points.", "The absorption of a small sphere of it in water has no strong, clear peak between 0.5 and 5 eV, but rises to 114 μm² per μm³ by 5 eV. The sphere's plasmon needs ε₁ near −3.5 and a small ε₂."]}, "run_times": {"this_property": ["r²SCAN single point with independent-particle optics (7 atoms, 320 k-points, 160-point k-mesh for the optics, 108 bands, k·p interpolation between the k-points): 73 s on 4 vCPUs (AMD EPYC)."]}}